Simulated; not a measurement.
{"formula": "TlMgAlCl6", "space_group": "P312", "property": "refractive index and optical absorption", "method": {"name": "r²SCAN+rVV10 by independent particles, moved to HSE06's gap, without excitons, local fields, phonons or spin–orbit coupling", "program": "dft", "known_error": "In our tests on 54 crystals with direct gaps over 1.2 eV, it missed the refractive index measured below the gap by 3% on average, while Abbe numbers were about a quarter too high, and absorption near the edge was often only half the measured."}, "notes": ["If p, d or f levels of Tl form a band edge, spin–orbit coupling mixes them, which can shrink the spread between polarisations.", "The onsets share the error of HSE06's gap. In our tests on ten halides of Tl or Pb, HSE06 without spin–orbit coupling missed the measured gap by 0.3 eV on average, either way.", "In our tests on five halides of Tl or Pb, HSE06's gap with the coupling was 0.4 to 1.0 eV narrower than the measured one.", "Coordinates of k are in the reciprocal axes of the conventional cell.", "The remaining notes are on the crystal's structure and ground state.", "Without spin–orbit coupling, the gap in r²SCAN+rVV10 of a halide of Tl or Pb is typically about 10% too narrow.", "With spin–orbit coupling a gap in r²SCAN+rVV10 is usually too narrow, so it needn't be nearer the real one than the gap without."], "caution": "Some of these results are doubtful; see the notes after them.", "structure": {"cell": {"a": 6.27, "c": 7.025}, "sites": [["Tl", "1a", 0, 0, 0], ["Mg", "1d", "1/3", "2/3", 0.5], ["Al", "1f", "2/3", "1/3", 0.5], ["Cl", "6l", 0.3773, 0.0186, 0.6931]], "relaxed_in": "r²SCAN+rVV10", "starting_structure": "a calculated one from the Alexandria database"}, "values": {"refractive_index_at_long_wavelengths": 1.77, "electronic_permittivity": 3.14, "refractive_index_at_589_nm": 1.8, "refractive_index_at_589_nm_by_polarisation": {"across c": 1.79, "along c": 1.82}, "birefringence_at_long_wavelengths": 0.028, "birefringence_at_589_nm": 0.032, "abbe_number": 35, "onset_of_direct_absorption_at_1_per_μm_eV": 5.45, "onset_above_band_gap_eV": 0.05, "onset_of_direct_absorption_at_10_per_μm_eV": 5.78, "direct_absorption_at_589_nm_per_μm": 0, "efficiency_of_an_ideal_solar_cell_0.5_μm_thick_by_direct_absorption_percent": 0.0}, "ground_state": {"method": "r²SCAN+rVV10", "program": "dft", "energy_above_hull_meV_per_atom": 53, "magnetic_order": "none"}, "notes_on_the_results": {"notes": ["Every transition is moved up by 0.57 eV, which makes the least direct gap 5.42 eV, as in HSE06. The band gap in HSE06 is 5.40 eV, and without phonons nothing is absorbed between the two.", "The transition across r²SCAN+rVV10's least direct gap, at a point near k = (0.67, −0.33, 0.22), is allowed: its Kane energy 2|p|²/m is 1.18 eV, as a mean over polarisations (1.8 across c and 0.00 along c).", "Some polarisation reaches 1 per μm at 5.44 eV, and at 5.63 eV all of them do, a spread of 0.20 eV. By axis, it is first reached at 5.44 eV across c and 5.63 eV along c.", "Up to 12 eV, the mean ε₂, smoothed by 0.1 eV, has peaks of 2.5 at 6.2 eV, 3.7 at 7.4 eV and 5.6 at 10.9 eV.", "Spin–orbit coupling, which is left out, narrows the least direct gap by 0.50 eV, and may move the onsets by as much."]}, "run_times": {"this_property": ["HSE06 single point with band energies (9 atoms, 3×3×3 k-mesh, bands at 6 k-points): 13 s on 16 vCPUs (AMD EPYC).", "r²SCAN+rVV10 single point with independent-particle optics (9 atoms, 81 k-points, 78 bands, k·p interpolation between the k-points): 44 s on 4 vCPUs (Intel Xeon).", "r²SCAN+rVV10 single point with independent-particle optics (9 atoms, 81 k-points, 1 k-point for the optics, 25 empty bands): 29 s on 4 vCPUs (Intel Xeon).", "Together these used 8.3 vCPU-minutes."]}}